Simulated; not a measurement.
{"formula": "KCu3Te2", "space_group": "C2/m", "property": "point defect", "of": {"defect": "interstitial H"}, "method": {"name": "r²SCAN supercell at one k-point, searched from several starting structures in PBEsol, corrected for its size, and set against HSE06's band edges", "program": "VASP 6.6.1, with our DFT code for the band edges and the permittivity, and pydefect 0.10.1 for the correction", "known_error": "Hydrogen's levels were 0.07 eV from measured ones on average in eight semiconductors; formation energies were 0.5 eV off for Schottky and Frenkel pairs, nearly all in halides, and a like calculation of neutral oxygen vacancies was 0.8 eV off."}, "notes": ["H₂ is taken as no richer than at 1000 K and 1 bar, and all else is at 0 K.", "The remaining notes are on the crystal's structure and ground state.", "r²SCAN puts Cu's and Ag's filled d levels too high, so such a compound's gap is typically 0.6 to 1.1 eV too narrow, and can close."], "caution": "Some of these results are doubtful; see the notes after them.", "structure": {"cell": {"a": 16.455, "b": 4.233, "c": 8.694, "beta": 111.02}, "sites": [["K", "4i", 0.1312, 0, 0.0438], ["Cu", "4i", 0.0863, 0, 0.4147], ["Cu", "4i", 0.3004, 0, 0.5227], ["Cu", "4i", 0.4173, 0, 0.4094], ["Te", "4i", 0.2034, 0, 0.6993], ["Te", "4i", 0.4782, 0, 0.7513]], "relaxed_in": "r²SCAN", "starting_structure": "a measured one from the Crystallography Open Database"}, "values": {"host_band_gap_eV": 1.36, "stable_charges": [0, -1], "transition_levels": [{"charges": "0/-1", "above_valence_band_eV": 0.18, "below_conduction_band_eV": 1.18}], "formation_energy_with_fermi_level_at_valence_band_top_eV": {"+1": 1.64, "0": 1.5, "-1": 1.68}, "formation_energy_with_fermi_level_in_mid_gap_eV": 1.0, "growth_for_these_energies": {"favours_the_defect": "most", "chemical_potentials_from_elements_at_0_K_eV": {"H": -0.71}, "in_equilibrium_with": ["H₂ gas at 1000 K and 1 bar"]}, "unpaired_electrons": {"0": 1, "-1": 0}}, "ground_state": {"method": "r²SCAN", "program": "our DFT code", "energy_above_hull_meV_per_atom": 20, "magnetic_order": "none"}, "notes_on_the_results": {"notes": ["Charges from +1 to −1 were calculated, in a supercell of 48 atoms whose images lie 9.8 Å apart. There, at one mean-value k-point, away from Γ, VASP relaxed 13 defect structures with PBEsol, and then, with r²SCAN, the best at each charge that the defect held. A relaxation stops, often at its first step in the second functional, once it is predicted to gain under 4 meV more in the first or 8 meV in the second, and that gain is counted. One that runs out of steps may have up to 50 meV left. The size correction (after Kumagai and Oba) uses a static permittivity taken as 10 to 20 by axis. In our DFT code's perturbation theory with r²SCAN a polar vibration is too near zero in frequency to fix the permittivity, and that vibration is taken as real and very soft.", "Aligned by the mean electrostatic potential, HSE06's valence-band top lies 0.41 eV below r²SCAN's, and its conduction-band bottom 0.07 eV above r²SCAN's, whose gap is 0.88 eV with the supercell's settings. These values leave out spin–orbit coupling, which narrows the ground state's gap by 0.06 eV. Unless it is said below, a deep level stays put while those edges move, so its depth changes by that edge's shift.", "No positive state was found to be stable in the gap (though the crossing (+1/0) lies only 0.14 eV inside the valence band).", "At a charge of 0, with one unpaired electron and 52% of the atoms' spin on three Cu, one Te and one H, it has 3 Cu at 1.68 to 1.75 Å. At a charge of −1, it has 4 Cu at 1.75 to 1.82 Å, and 5 Cu atoms have moved 0.6 to 0.7 Å towards it.", "At a charge of +1 it or the atoms near it can rearrange, but the best such structure that was found misses being stable by 0.14 eV where it comes nearest: it has 2 Cu at 1.62 to 1.66 Å.", "The following capture's numbers are only for information, and aren't settled, since its level may in truth be shallow. At a charge of 0 the defect can capture an electron from the conduction-band bottom, which frees 1.17 eV. The atoms then rearrange, by 21.0 amu^½ Å in mass-weighted distance, and give 0.48 eV to phonons, so the emission peaks at 0.70 eV. Of that relaxation, 0.11 eV is the correction for the cell's size, mostly for the ions' polarisation beyond it. The motion and its forces are only those within the cell. An atom moves by 1.5 Å or more, so that distance is too long if a like site lies nearer. By the forces that set off that motion, the phonons' mean energy is 20 meV, and so the Huang–Rhys factor is 24. That makes the band 0.23 eV wide at half its height in the cold, and 0.38 eV at 300 K. The two states' parabolas cross 0.25 eV up, which is the classical barrier to capture without light. Any error in HSE06's gap passes into these energies.", "At a charge of −1 at least one starting structure didn't settle, or rearranged the whole cell, and is left out.", "The level (0/−1) lies inside r²SCAN's own valence band, and would leave the gap if it moved with that edge to HSE06's. The depth of the level (0/−1) is nearly all the valence-band top's move to HSE06's and the size correction, so it may in truth be shallow. Only its likeliest places were calculated, so a lower one may have been missed. Only the nearest neighbours are listed, so longer bonds may be left out."]}, "run_times": {"this_property": ["Our DFT code, r²SCAN single point (12 atoms, 36 k-points): 8 s on 4 vCPUs (Intel Xeon 6975P-C).", "Our DFT code, HSE06 single point with band energies (12 atoms, 60 k-points, bands at 3 k-points): 1.7 min on 16 vCPUs (AMD EPYC 9R45).", "Our DFT code, HSE06 single point (12 atoms, 60 k-points): 71 s on 16 vCPUs (AMD EPYC 9R45).", "Our DFT code, r²SCAN single point with band energies (12 atoms, 80 k-points, bands at 4 k-points): 5 s on 16 vCPUs (Intel Xeon).", "Our DFT code, r²SCAN DFPT Γ-point phonons, permittivity and Born charges with their ground state (12 atoms, 96 k-points, further k-points of its own for the field's response): 2.1 min on 16 vCPUs (Intel Xeon).", "pydefect, finite-size charge corrections, 15 runs: 2 to 3 s each on 4 vCPUs, summing to 40 s.", "Its runs, timed or not, include those on the perfect crystal, and any on an element, but not those behind its hull of competing phases."]}}